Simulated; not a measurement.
{"formula": "C10H5BrO3", "space_group": "P-1", "property": "spin–orbit splittings at the band edges", "method": {"name": "r²SCAN with spin–orbit coupling", "program": "dft", "known_error": "In our tests on 11 semiconductors with no atom heavier than tellurium, r²SCAN's split-off energies were typically 5% under the measured ones (in Carrier and Wei, arXiv:cond-mat/0403409), while its gaps are usually too narrow, and its spin splittings have had only one test against measurement (Sakano et al., arXiv:1205.3005)."}, "notes": ["The bands, and so the gap, were made self-consistent with spin–orbit coupling, with no atom moved.", "The crystal has an inversion, which with time reversal keeps every level twofold, so no band's spins are split.", "Coordinates of k are in the reciprocal axes of the conventional cell.", "The remaining notes are on the crystal's structure and ground state.", "In a crystal of molecules, the gap in r²SCAN+rVV10 was typically 35 to 45% narrower than by G₀W₀ in our tests."], "structure": {"cell": {"a": 6.511, "b": 6.762, "c": 10.261, "alpha": 71.81, "beta": 85.69, "gamma": 71.64}, "sites": [["C", "2i", 0.0297, 0.1875, 0.3378], ["C", "2i", 0.0412, 0.3054, 0.6866], ["C", "2i", 0.0651, 0.2691, 0.8342], ["C", "2i", 0.0747, 0.7416, 0.9358], ["C", "2i", 0.1234, 0.7118, 0.0796], ["C", "2i", 0.1395, 0.2013, 0.1088], ["C", "2i", 0.1857, 0.7534, 0.7059], ["C", "2i", 0.1936, 0.1625, 0.2448], ["C", "2i", 0.2393, 0.7191, 0.8405], ["C", "2i", 0.266, 0.2203, 0.8885], ["H", "2i", 0.0699, 0.1659, 0.4429], ["H", "2i", 0.1277, 0.6384, 0.3523], ["H", "2i", 0.3613, 0.1163, 0.277], ["H", "2i", 0.4056, 0.6707, 0.8759], ["H", "2i", 0.4107, 0.21, 0.8282], ["O", "2i", 0.1936, 0.2768, 0.6106], ["O", "2i", 0.3079, 0.6766, 0.1212], ["O", "2i", 0.3078, 0.1833, 0.0199], ["Br", "2i", 0.4062, 0.7187, 0.5767]], "relaxed_in": "r²SCAN+rVV10", "starting_structure": "a measured one from the Crystallography Open Database"}, "values": {"r²SCAN_gap_without_the_coupling_eV": 2.68, "r²SCAN_gap_with_the_coupling_eV": 2.67, "valence_top_at": "zone-boundary point k = (0.5, 0, 0)", "conduction_bottom_at": "near k = (0.25, 0.35, 0.04)", "valence_spin_splitting_meV": 0, "valence_spin_splitting_coefficient_α_eV_Å": 0, "conduction_spin_splitting_meV": 0, "conduction_spin_splitting_coefficient_α_eV_Å": 0}, "ground_state": {"method": "r²SCAN+rVV10", "program": "dft", "energy_above_hull_meV_per_atom": 308, "magnetic_order": "none"}, "notes_on_the_results": {"notes": ["Without the coupling, neither edge is a threefold level that lies clear of the other bands, so no split-off energy is given."]}, "run_times": {"this_property": ["r²SCAN single point, 2 runs (38 atoms): 6 s (24 k-points) and 23 s (120 k-points) on 16 vCPUs (Intel Xeon).", "r²SCAN single point with band energies, 2 runs (38 atoms, 24 k-points): 14 s (bands at 45 k-points) and 35 s (bands at 104 k-points) on 16 vCPUs (Intel Xeon).", "r²SCAN+SOC single point with band energies (38 atoms, 24 k-points, with a search for the band edges over many further k-points): 30 s on 16 vCPUs (Intel Xeon).", "Together these used 29 vCPU-minutes."]}}